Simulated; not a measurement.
{"formula": "HoTiSi", "space_group": "P4/nmm", "property": "magnetic ground state among collinear orders", "method": {"name": "r²SCAN", "program": "our DFT code", "known_error": "On metals with no moment on V to Ni or in an f shell in our tests, it told rightly whether a magnet has a net moment or is an antiferromagnet in 4 of 7, gave moments to 7 of 18 that have no magnetic order, and made weak magnets' moments several times too large. Its competing phases and elements may have used one too. Put on one zero, their energies agreed within 0.13 meV per atom in nine of ten, but about one magnetic run in fifty ended in another state."}, "notes": ["The moments are spins alone, and a site's is that within a sphere whose radius is about 0.4 of its atom's shortest bond.", "Ho is calculated as trivalent, with its 4f electrons held in the core, so their moment and levels are left out. Its PAW file is pslibrary's, regenerated with an added f projector that was set by agreement with VASP.", "r²SCAN can give a metal moments that are too large, or that the real one lacks, and can choose the wrong order."], "caution": "Some of these results are doubtful; see the notes after them.", "values": {"magnetic_order_without_4f_moments": "ferromagnetic", "kind_of_order_is_decided_in_this_method": true, "net_moment_without_4f_moments_μB_per_formula_unit": 0.48, "magnetisation_without_4f_moments_T": 0.092, "site_moments_without_4f_moments_μB": {"Ho": -0.14, "Ti": 0.68}, "spin_polarisation_at_fermi_level_percent_without_4f_moments": -29, "list_of_orders": [{"order": "parallel spins", "energy_meV_per_magnetic_atom": 0}, {"order": "spins opposed in 1/4 of the Ti–Ti pairs at 2.83 Å and none at 7.61 Å", "energy_meV_per_magnetic_atom": 12.1}, {"order": "spins opposed in none of the Ti–Ti pairs at 2.83 Å and half at 7.61 Å", "energy_meV_per_magnetic_atom": 14.7}, {"order": "spins opposed in none of the Ti–Ti pairs at 2.83 Å and all at 7.61 Å", "energy_meV_per_magnetic_atom": 33}]}, "structure": {"origin_choice": 2, "cell": {"a": 4.002, "c": 7.605}, "sites": [["Ho", "2c", 0.25, 0.25, 0.3483], ["Ti", "2a", 0.75, 0.25, 0], ["Si", "2c", 0.25, 0.25, 0.7608]], "relaxed_in": "r²SCAN", "starting_structure": "a calculated one from the Materials Project"}, "measured": ["The measured magnetic order of its Ho atoms is antiferromagnetic, at low temperature (quoted by Gupta and Suresh, arXiv:1408.3238, 2014). The calculation holds the 4f electrons of Ho in the core, and so leaves out their moments.", "The measured ordered moment of its Ho atoms is 9.4 ± 0.3 μB, at 2 K, by neutron diffraction, on a powder (Klosek, thesis, 2002). The calculation holds the 4f electrons of Ho in the core, and so leaves out their moments.", "A real order can be non-collinear, or repeat over a longer distance than any of the few arrangements that are calculated.", "An ordered moment that is measured by neutrons includes the orbital part, and in an antiferromagnet is lowered by zero-point fluctuations of the spins, while a calculated one is the spin within a sphere."], "ground_state": {"method": "r²SCAN", "program": "our DFT code", "energy_above_hull_meV_per_atom": 0}, "notes_on_the_results": {"notes": ["By their coarse meshes of k-points, the list's energies can be several meV off.", "The polarisation is averaged over about 0.1 eV, and is negative since it favours the minority spin.", "This is the lowest state found from 12 collinear starts. The list's distances and energies, per Ti, are from rougher runs with fewer k-points, on the structure relaxed from parallel spins. With the two compared states relaxed and with the full k-points, the best other state lies 7.0 meV per Ti higher. The best other state turns over less often than the simplest orders do, as with two layers up and two down. Against parallel spins, one of the simplest lies at +32 meV per Ti with the full k-points, and any that had only a rougher run may lie lower. The list leaves out further states, from +56 up."]}}